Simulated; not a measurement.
{"formula": "Ca2BiVO6", "space_group": "Cmc2_1", "property": "surface energy and band edges", "of": {"face": "(1 1 0)", "termination": "O, with CaO at 0.27 Å beneath it as cut"}, "method": {"name": "r²SCAN on a slab, with HSE06 for the band edges that are marked so", "program": "dft", "known_error": "In our tests on ten faces, ionisation energies were on average 0.4 eV off in HSE06 and 0.8 in r²SCAN, and up to 1.1 and 1.7 too low (MgO), and seven faces' affinities 0.3 and 0.4 eV off on average, and up to 0.9 and 1.2; the surface energy is untested."}, "notes": ["The cut breaks 19.4 Ca–O (2.37 to 2.77 Å) bonds per nm², for the two new faces together.", "The slab is bare and stoichiometric. A learned potential (PET-OMat) chose its cut and starting positions, from which r²SCAN relaxed it, with its middle held. A reconstruction may have been missed."], "values": {"surface_energy_J_per_m2": 0.67, "ionisation_energy_eV": 5.47, "electron_affinity_eV": 2.22, "ionisation_energy_hse06_eV": 5.92, "electron_affinity_hse06_eV": 1.71, "gap_at_face_eV": 3.25, "tensile_surface_stress_averaged_over_directions_N_per_m": 0.8, "outer_atoms_move_out_from_slab_middle_A": {"O": -0.13}}, "structure": {"cell": {"a": 8.877, "b": 11.937, "c": 5.545}, "sites": [["Ca", "8b", 0.1965, 0.1064, 0], ["Bi", "4a", 0, 0.4099, 0.0139], ["V", "4a", 0, 0.1836, 0.4523], ["O", "4a", 0, 0.0534, 0.3216], ["O", "4a", 0, 0.1825, 0.7621], ["O", "8b", 0.1525, 0.496, 0.7532], ["O", "8b", 0.1559, 0.2475, 0.3343]], "relaxed_in": "r²SCAN", "starting_structure": "a calculated one from the Materials Project", "slab": {"atoms": 60, "thickness_A": 21.4, "surface_cell": {"a": 5.54, "b": 7.44, "gamma": 90.0}}}, "ground_state": {"method": "r²SCAN", "program": "dft", "energy_above_hull_meV_per_atom": 0, "magnetic_order": "none"}, "notes_on_the_results": {"notes": ["The values leave out spin–orbit coupling, which takes the crystal's gap from 3.25 to 3.24 eV, and can move both band edges.", "The remaining notes are on the crystal's structure and ground state.", "Without spin–orbit coupling, a wide gap in r²SCAN of an oxide of Bi is typically within about 10% of the measured edge of absorption."]}, "run_times": {"this_property": ["The learned potential PET-OMat, first guess at the structure, which DFT may not use (20 atoms): 8 s on 4 vCPUs (AMD EPYC).", "The learned potential PET-OMat, screening and relaxations of candidate slabs, 3 runs (at most 128 atoms): from 2.8 min (1 face) to 11 min (12 faces) on 16 vCPUs (AMD EPYC), summing to 17 min.", "r²SCAN relaxation in a fixed cell (40 atoms, 9 k-points, cell with vacuum, 6 steps): 4 s on one H100 GPU.", "r²SCAN relaxation in a fixed cell (40 atoms, 6 k-points, cell with vacuum, 6 steps): 2.2 min on 4 vCPUs (Intel Xeon Platinum 8259CL).", "r²SCAN relaxation in a fixed cell (60 atoms, 6 k-points, cell with vacuum, 8 steps): 55 s on 16 vCPUs (Intel Xeon 6975P-C).", "r²SCAN single point, 6 runs: from 11 s (20 atoms, 48 k-points) to 1.9 min (40 atoms, 12 k-points, cell with vacuum) on 4 vCPUs, summing to 6.2 min.", "r²SCAN relaxation in a fixed cell, 3 runs (cell with vacuum): from 27 s (60 atoms, 6 k-points, 7 steps) to 58 s (100 atoms, 6 k-points, 6 steps) on 16 vCPUs (AMD EPYC), summing to 2.0 min.", "r²SCAN single point, 3 runs (cell with vacuum): from 31 s (60 atoms, 12 k-points) to 42 s (100 atoms, 8 k-points) on 16 vCPUs, summing to 1.9 min.", "r²SCAN single point, 3 runs (cell with vacuum): from 30 s (40 atoms, 6 k-points) to 38 s (60 atoms, 3 k-points) on 4 vCPUs (AMD EPYC), summing to 98 s.", "r²SCAN single point with band energies, 3 runs (cell with vacuum): from 63 s (60 atoms, 12 k-points, bands at 22 k-points) to 2.8 min (100 atoms, 8 k-points, bands at 18 k-points) on 16 vCPUs (AMD EPYC), summing to 5.0 min.", "r²SCAN single point with band energies (20 atoms, 36 k-points, bands at 1 k-point): 15 s on 4 vCPUs (AMD EPYC).", "HSE06 single point with band energies (20 atoms, 36 k-points, bands at 4 k-points): 42 s on 16 vCPUs (AMD EPYC).", "HSE06 single point, 3 runs (cell with vacuum): from 61 s (40 atoms, 6 k-points) to 97 s (60 atoms, 3 k-points) on 16 vCPUs (AMD EPYC), summing to 4.0 min.", "Together these used 9.1 vCPU-hours and 4 s of an H100.", "These runs were for 3 cuts of its faces together."]}}